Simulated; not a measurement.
{"formula": "InGaS2", "space_group": "C2/c", "property": "spin–orbit splittings at the band edges", "method": {"name": "r²SCAN with spin–orbit coupling", "program": "dft", "known_error": "In our tests on 11 semiconductors with no atom heavier than tellurium, r²SCAN's split-off energies were typically 5% under the measured ones (in Carrier and Wei, arXiv:cond-mat/0403409), while its gaps are usually too narrow, and its spin splittings have had only one test against measurement (Sakano et al., arXiv:1205.3005)."}, "notes": ["The bands, and so the gap, were made self-consistent with spin–orbit coupling, with no atom moved.", "The crystal has an inversion, which with time reversal keeps every level twofold, so no band's spins are split.", "Coordinates of k are in the reciprocal axes of the conventional cell."], "caution": "The crystal's structure or ground state is in some doubt; see the notes after the results.", "structure": {"cell": {"a": 9.953, "b": 8.036, "c": 5.975, "beta": 127.41}, "sites": [["In", "4e", 0, 0.0628, 0.25], ["Ga", "4e", 0, 0.5125, 0.25], ["S", "8f", 0.1539, 0.346, 0.1667]], "relaxed_in": "r²SCAN+rVV10", "starting_structure": "a calculated one from the Open Quantum Materials Database"}, "values": {"r²SCAN_gap_without_the_coupling_eV": 0.7, "r²SCAN_gap_with_the_coupling_eV": 0.68, "valence_top_at": "near k = (0.39, 0, −0.42)", "conduction_bottom_at": "zone-boundary point k = (0, 1, 0)", "valence_spin_splitting_meV": 0, "valence_spin_splitting_coefficient_α_eV_Å": 0, "conduction_spin_splitting_meV": 0, "conduction_spin_splitting_coefficient_α_eV_Å": 0}, "ground_state": {"method": "r²SCAN+rVV10", "program": "dft", "energy_above_hull_meV_per_atom": 78, "magnetic_order": "none"}, "notes_on_the_results": {"notes": ["Without the coupling, neither edge is a threefold level that lies clear of the other bands, so no split-off energy is given.", "The remaining notes are on the crystal's structure and ground state.", "The crystal's relaxation moved far from the starting structure.", "Another structure of this formula, one from Alexandria in space group I4/mcm, lies 64 meV per atom below the crystal.", "At its size, the gap in r²SCAN+rVV10 is typically 20 to 40% too narrow, by our tests, and can be under half the real one."]}, "run_times": {"this_property": ["r²SCAN single point, 2 runs (8 atoms): 7 s (45 k-points) and 15 s (224 k-points) on 4 vCPUs (Intel Xeon).", "r²SCAN single point with band energies (8 atoms, 140 k-points, bands at 214 k-points): 12 s on 16 vCPUs (Intel Xeon).", "r²SCAN single point with band energies, 2 runs (8 atoms, 140 k-points): 11 s (bands at 15 k-points) and 15 s (bands at 25 k-points) on 4 vCPUs (Intel Xeon).", "r²SCAN+SOC single point with band energies (8 atoms, 105 k-points, with a search for the band edges over many further k-points): 12 s on 16 vCPUs (Intel Xeon).", "Together these used 9.6 vCPU-minutes."]}}